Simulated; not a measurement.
{"formula": "Cu2Fe3V(PO4)6", "space_group": "P1", "property": "orbital make-up of the electronic states", "method": {"name": "r²SCAN+U (U = 3 eV on Cu, 2.5 eV on Fe and 1 eV on V), with Löwdin's projections of the states", "program": "our DFT code", "known_error": "In our tests on eleven compounds of Cr to Ni, VASP's U, which acts on other orbitals than our DFT code's, gave the d states 1 to 9 points more of the valence edge, in one made the lowest empty state another band's, and moved the d states' centre up by up to 0.4 eV and the anion's p down by up to 0.6 in the five where those were compared, while another choice of orbitals often changes a share by 10 to 60% of itself."}, "notes": ["Our DFT code projects the states on free atoms' orbitals, made orthogonal by Löwdin's method, and our own script averages over energy, so counts and shares are approximate.", "A shell's centre is the mean energy of the middle 80% of its filled states, over all its element's atoms, and its marks are the means around their 10% and 90% points. Its count includes its share of the bonds, so a formally empty shell has one too.", "What a shell has below the lowest energy that is counted, as in the 2s bands of N, O and F, is left out, so its count can be short.", "Energies are from the valence-band top, and states are counted down to −12 eV. A shell may have gaps between its marks, so its centre is a mean and needn't be a level. Weight in a distant band can pull a mark far out, and the centre too.", "The U lowers the filled states of the shell that it acts on and raises the empty ones, so these figures depend on its size.", "The shares of the highest filled and the lowest empty state are means over any states that are degenerate with them. Those within 0.3 eV can differ, since a flatter band nearby can outweigh that state.", "The rest of the states lies in shells that aren't named, such as most elements' outer s, or in no orbital, as between the atoms. Most metals' empty p shells aren't projected on, so their neighbours' counts and shares take in part of that weight.", "The remaining notes are on the crystal's structure and ground state.", "In our tests on ten oxides and oxychlorides of divalent Cu, the gap in r²SCAN with a U missed measured ones by 0.4 eV on average, and was from 1.0 too narrow to 0.4 too wide.", "r²SCAN+U can choose the wrong magnetic order, or give one to a crystal that really has none.", "Where Cu is beyond divalent, the gap and the moments can be false: r²SCAN with a U gave both to LaCuO₃, whose films are paramagnetic metals (Wang et al., arXiv:2504.07369, 2025).", "With a U, an order of the d orbitals can distort a crystal far more than it really does."], "caution": "The crystal's structure or ground state is in some doubt; see the notes after the results.", "values": {"filled_shells": {"Cu 3d": {"electrons_per_atom": 9.2, "centre_eV": -3.64, "lower_mark_eV": -5.8, "upper_mark_eV": -1.8}, "Fe 3d": {"electrons_per_atom": 5.6, "centre_eV": -5.7, "lower_mark_eV": -7.7, "upper_mark_eV": -1.8}, "V 3d": {"electrons_per_atom": 2.8, "centre_eV": -4.52, "lower_mark_eV": -8.1, "upper_mark_eV": -1.4}, "P 3p": {"electrons_per_atom": 1.0, "centre_eV": -5.32, "lower_mark_eV": -7.3, "upper_mark_eV": -2.3}, "O 2p": {"electrons_per_atom": 5.1, "centre_eV": -3.15, "lower_mark_eV": -7.2, "upper_mark_eV": -0.6}}, "shares_within_0.3_eV_of_the_valence_band_top_percent": {"O 2p": 91, "Fe 3d": 4, "Cu 3d": 3, "the rest": 2}, "shares_within_0.3_eV_of_the_conduction_band_bottom_percent": {"V 3d": 59, "O 2p": 24, "Cu 3d": 12, "Fe 3d": 1, "P 3p": 1, "the rest": 3}, "shares_of_the_highest_filled_state_percent": {"O 2p": 83, "Cu 3d": 8, "Fe 3d": 7, "the rest": 2}, "shares_of_the_lowest_empty_state_percent": {"Cu 3d": 60, "O 2p": 19, "V 3d": 15, "P 3p": 1, "Fe 3d": 1, "the rest": 5}, "other_spins_edge_below_the_valence_band_top_eV": 0.08, "other_spins_edge_above_the_conduction_band_bottom_eV": 0.08, "top_and_bottom_have_opposite_spins": true}, "structure": {"cell": {"a": 8.278, "b": 8.293, "c": 8.543, "alpha": 118.22, "beta": 92.13, "gamma": 118.2}, "sites": [["Cu", "1a", 0, 0, 0], ["Cu", "1a", 0.496, 0, 0.4964], ["Fe", "1a", 0.3628, 0.2893, 0.6448], ["Fe", "1a", 0.6394, 0.7075, 0.3463], ["Fe", "1a", 0.8578, 0.2897, 0.1463], ["V", "1a", 0.1408, 0.7032, 0.844], ["P", "1a", 0.0553, 0.785, 0.5305], ["P", "1a", 0.2482, 0.48, 0.0332], ["P", "1a", 0.4513, 0.1996, 0.2414], ["P", "1a", 0.5476, 0.7909, 0.7449], ["P", "1a", 0.7582, 0.5222, 0.964], ["P", "1a", 0.9456, 0.206, 0.463], ["O", "1a", 0.0225, 0.5674, 0.3863], ["O", "1a", 0.0819, 0.823, 0.7303], ["O", "1a", 0.0859, 0.2991, 0.0494], ["O", "1a", 0.1046, 0.1876, 0.524], ["O", "1a", 0.1711, 0.5887, 0.9674], ["O", "1a", 0.2495, 0.0151, 0.0767], ["O", "1a", 0.2535, 0.9669, 0.5505], ["O", "1a", 0.3211, 0.3734, 0.8858], ["O", "1a", 0.3753, 0.7962, 0.8169], ["O", "1a", 0.401, 0.6738, 0.2255], ["O", "1a", 0.4425, 0.1665, 0.405], ["O", "1a", 0.4815, 0.4172, 0.2971], ["O", "1a", 0.5073, 0.5672, 0.672], ["O", "1a", 0.5437, 0.8323, 0.5887], ["O", "1a", 0.6003, 0.3356, 0.7718], ["O", "1a", 0.6064, 0.172, 0.1698], ["O", "1a", 0.7021, 0.6551, 0.1164], ["O", "1a", 0.7416, 0.9652, 0.9094], ["O", "1a", 0.7456, 0.0422, 0.455], ["O", "1a", 0.8421, 0.4258, 0.0243], ["O", "1a", 0.8868, 0.8034, 0.493], ["O", "1a", 0.9186, 0.6946, 0.9288], ["O", "1a", 0.9375, 0.1757, 0.2729], ["O", "1a", 0.9956, 0.4414, 0.6234]], "relaxed_in": "r²SCAN+U (U = 3 eV on Cu, 2.5 eV on Fe and 1 eV on V)", "starting_structure": "a calculated one from the Materials Project"}, "ground_state": {"method": "r²SCAN+U", "program": "our DFT code", "energy_above_hull_meV_per_atom": 49, "magnetic_order": "ferrimagnetic"}, "notes_on_the_results": {"notes": ["The remaining notes are on the crystal's structure and ground state.", "The crystal's relaxation began in space group R3 with 36 atoms in the primitive cell, and didn't keep that symmetry.", "The electrons with a U may settle in several states, and this is the lowest that a search found in this cell."]}, "run_times": {"this_property": ["Our DFT code, r²SCAN+U single point with density of states (36 atoms, 4×4×4 k-mesh, 576-point k-mesh for the density of states, spin-polarised): 12 min on 16 vCPUs (AMD EPYC)."]}}